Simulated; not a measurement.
{"series": "On chlorinated monoclinic HfO₂(-111), with 9.2 Cl per nm², one Hf atom takes one OiPr after another", "what_changes": "their number", "about": "These values are gathered from the members' own records, and the series may have further members that aren't given here. A pair of members is compared in the methods that have both. The methods disagree on it if two put it in opposite orders, each by more than any stated margin, and it's otherwise too close to tell if one is within that margin. Signs are counted likewise. A percentage is null where the mean size is within the margin. Agreement between methods doesn't show that they're right.", "quantities": [{"quantity": "the energy to take up the last ligand from its acid, in eV", "methods_and_checks": ["A model of a step in thermal atomic layer etching. Materials and reagents are varied systematically, so this pair needn't be a known or workable etch. Each value is the energy of its equation's right side less the left, so a large positive one is a very unfavourable step. What isn't in square brackets is a gas. Each gas is the one written molecule, though some would condense or form dimers, as those of Al and Ga do strongly. Plane-wave PAW DFT, with no zero-point terms. Learned potentials proposed the structures, r²SCAN+rVV10 converged them, and any other method is a single point on those. RPBE has no dispersion term, so can put a state that dispersion binds, as it does a large adsorbed molecule, far too high. This sort missed our check against the temperatures at which chlorosilanes and TiCl₄ begin to etch fluoride powders, which tests only an order. Over 17 cases, the energy of an atom's whole removal from one flat face in r²SCAN+rVV10 put 28 of 38 like pairs (74%) in the measured order, where the mark was 75% and chance gives 50%. Those cases rest on seven slabs, and no other ligand or sort of surface was tested. With two or more ligands on the atom, one search alone can miss a far lower form. "], "members": [{"member": "1", "note": "[surface] + iPrOH → [Hf with 1 OiPr] + HCl. It starts from a rebuilt surface, 0.76 eV below the prepared one in r²SCAN+rVV10, in which the Hf atom has already come out onto the surface, 3.2 Å from its site, and has 5 Cl and 1 O as neighbours. Some O and Cl have also changed sites. OiPr is isopropoxide. Its own record lists a doubt.", "r²SCAN+rVV10": -0.37, "HSE06-D3(BJ)": -0.33, "rev-vdW-DF2": -0.36, "RPBE": -0.09, "ωB97M-V": -0.42}, {"member": "2", "note": "[Hf with 1 OiPr] + iPrOH → [Hf with 2 OiPr] + HCl. It starts from a rebuilt surface, 0.76 eV below the prepared one in r²SCAN+rVV10, in which the Hf atom has already come out onto the surface, 3.2 Å from its site, and has 5 Cl and 1 O as neighbours. Some O and Cl have also changed sites. OiPr is isopropoxide. Its own record lists a doubt.", "HSE06-D3(BJ)": -0.05, "rev-vdW-DF2": -0.07, "RPBE": 0.65, "ωB97M-V": -0.21}, {"member": "3", "note": "[Hf with 2 OiPr] + iPrOH → [Hf with 3 OiPr] + HCl. It starts from a rebuilt surface, 0.76 eV below the prepared one in r²SCAN+rVV10, in which the Hf atom has already come out onto the surface, 3.2 Å from its site, and has 5 Cl and 1 O as neighbours. Some O and Cl have also changed sites. OiPr is isopropoxide. Its own record lists a doubt.", "r²SCAN+rVV10": 0.07, "HSE06-D3(BJ)": 0.1, "rev-vdW-DF2": 0.03, "RPBE": 0.33, "ωB97M-V": 0.05}, {"member": "4", "note": "[Hf with 3 OiPr] + iPrOH → [Hf with 4 OiPr] + HCl. It starts from a rebuilt surface, 0.76 eV below the prepared one in r²SCAN+rVV10, in which the Hf atom has already come out onto the surface, 3.2 Å from its site, and has 5 Cl and 1 O as neighbours. Some O and Cl have also changed sites. With 4 OiPr, 1 of the surface's own O has changed site. That state's energy includes this, on which the methods can differ much. With 4 OiPr, the Hf atom has moved 4.6 Å from its place in the rebuilt surface. OiPr is isopropoxide. Its own record lists a doubt.", "r²SCAN+rVV10": 0.57, "HSE06-D3(BJ)": 0.7, "rev-vdW-DF2": 0.59, "RPBE": 1.43, "ωB97M-V": 0.54}]}, {"quantity": "the energy for the atom to leave with its ligands, in eV", "methods_and_checks": ["A model of a step in thermal atomic layer etching. Materials and reagents are varied systematically, so this pair needn't be a known or workable etch. Each value is the energy of its equation's right side less the left, so a large positive one is a very unfavourable step. What isn't in square brackets is a gas. Each gas is the one written molecule, though some would condense or form dimers, as those of Al and Ga do strongly. Plane-wave PAW DFT, with no zero-point terms. Learned potentials proposed the structures, r²SCAN+rVV10 converged them, and any other method is a single point on those. RPBE has no dispersion term, so can put a state that dispersion binds, as it does a large adsorbed molecule, far too high. This sort missed our check against the temperatures at which chlorosilanes and TiCl₄ begin to etch fluoride powders, which tests only an order. Over 17 cases, the energy of an atom's whole removal from one flat face in r²SCAN+rVV10 put 28 of 38 like pairs (74%) in the measured order, where the mark was 75% and chance gives 50%. Those cases rest on seven slabs, and no other ligand or sort of surface was tested. With two or more ligands on the atom, one search alone can miss a far lower form. "], "members": [{"member": "1", "note": "[Hf with 1 OiPr] → [vacancy] + HfCl₃(OiPr). It starts from a rebuilt surface, 0.76 eV below the prepared one in r²SCAN+rVV10, in which the Hf atom has already come out onto the surface, 3.2 Å from its site, and has 5 Cl and 1 O as neighbours. Some O and Cl have also changed sites. Around the vacancy, 1 of the surface's own O has changed site. That state's energy includes this, on which the methods can differ much. Its own record lists a doubt.", "r²SCAN+rVV10": 2.65, "HSE06-D3(BJ)": 2.86, "rev-vdW-DF2": 2.18, "ωB97M-V": 2.9}, {"member": "2", "note": "[Hf with 2 OiPr] → [vacancy] + HfCl₂(OiPr)₂. It starts from a rebuilt surface, 0.76 eV below the prepared one in r²SCAN+rVV10, in which the Hf atom has already come out onto the surface, 3.2 Å from its site, and has 5 Cl and 1 O as neighbours. Some O and Cl have also changed sites. Around the vacancy, 1 of the surface's own O has changed site. That state's energy includes this, on which the methods can differ much. Its own record lists a doubt.", "r²SCAN+rVV10": 2.93, "HSE06-D3(BJ)": 3.09, "rev-vdW-DF2": 2.38, "ωB97M-V": 3.25}, {"member": "3", "note": "[Hf with 3 OiPr] → [vacancy] + HfCl(OiPr)₃. It starts from a rebuilt surface, 0.76 eV below the prepared one in r²SCAN+rVV10, in which the Hf atom has already come out onto the surface, 3.2 Å from its site, and has 5 Cl and 1 O as neighbours. Some O and Cl have also changed sites. Around the vacancy, 1 of the surface's own O has changed site. That state's energy includes this, on which the methods can differ much. Its own record lists a doubt.", "r²SCAN+rVV10": 3.21, "HSE06-D3(BJ)": 3.35, "rev-vdW-DF2": 2.65, "ωB97M-V": 3.52}, {"member": "4", "note": "[Hf with 4 OiPr] → [vacancy] + Hf(OiPr)₄. It starts from a rebuilt surface, 0.76 eV below the prepared one in r²SCAN+rVV10, in which the Hf atom has already come out onto the surface, 3.2 Å from its site, and has 5 Cl and 1 O as neighbours. Some O and Cl have also changed sites. With 4 OiPr, 1 of the surface's own O has changed site. That state's energy includes this, on which the methods can differ much. With 4 OiPr, the Hf atom has moved 4.6 Å from its place in the rebuilt surface. Around the vacancy, 1 of the surface's own O has changed site. That state's energy includes this, on which the methods can differ much. Its own record lists a doubt.", "r²SCAN+rVV10": 3.12, "HSE06-D3(BJ)": 3.14, "rev-vdW-DF2": 2.49, "ωB97M-V": 3.43}]}, {"quantity": "the energy of the whole removal from this site, in eV", "methods_and_checks": ["A model of a step in thermal atomic layer etching. Materials and reagents are varied systematically, so this pair needn't be a known or workable etch. Each value is the energy of its equation's right side less the left, so a large positive one is a very unfavourable step. What isn't in square brackets is a gas. Each gas is the one written molecule, though some would condense or form dimers, as those of Al and Ga do strongly. Plane-wave PAW DFT, with no zero-point terms. Learned potentials proposed the structures, r²SCAN+rVV10 converged them, and any other method is a single point on those. RPBE has no dispersion term, so can put a state that dispersion binds, as it does a large adsorbed molecule, far too high. This sort missed our check against the temperatures at which chlorosilanes and TiCl₄ begin to etch fluoride powders, which tests only an order. Over 17 cases, the energy of an atom's whole removal from one flat face in r²SCAN+rVV10 put 28 of 38 like pairs (74%) in the measured order, where the mark was 75% and chance gives 50%. Those cases rest on seven slabs, and no other ligand or sort of surface was tested. With two or more ligands on the atom, one search alone can miss a far lower form. "], "members": [{"member": "1", "note": "[surface] + iPrOH → [vacancy] + HfCl₃(OiPr) + HCl. It starts from a rebuilt surface, 0.76 eV below the prepared one in r²SCAN+rVV10, in which the Hf atom has already come out onto the surface, 3.2 Å from its site, and has 5 Cl and 1 O as neighbours. Some O and Cl have also changed sites. Around the vacancy, 1 of the surface's own O has changed site. That state's energy includes this, on which the methods can differ much. Its own record lists a doubt.", "r²SCAN+rVV10": 2.28, "HSE06-D3(BJ)": 2.54, "rev-vdW-DF2": 1.82, "RPBE": 0.09, "ωB97M-V": 2.48}, {"member": "2", "note": "[surface] + 2 iPrOH → [vacancy] + HfCl₂(OiPr)₂ + 2 HCl. It starts from a rebuilt surface, 0.76 eV below the prepared one in r²SCAN+rVV10, in which the Hf atom has already come out onto the surface, 3.2 Å from its site, and has 5 Cl and 1 O as neighbours. Some O and Cl have also changed sites. Around the vacancy, 1 of the surface's own O has changed site. That state's energy includes this, on which the methods can differ much. Its own record lists a doubt.", "r²SCAN+rVV10": 2.45, "HSE06-D3(BJ)": 2.72, "rev-vdW-DF2": 1.95, "ωB97M-V": 2.62}, {"member": "3", "note": "[surface] + 3 iPrOH → [vacancy] + HfCl(OiPr)₃ + 3 HCl. It starts from a rebuilt surface, 0.76 eV below the prepared one in r²SCAN+rVV10, in which the Hf atom has already come out onto the surface, 3.2 Å from its site, and has 5 Cl and 1 O as neighbours. Some O and Cl have also changed sites. Around the vacancy, 1 of the surface's own O has changed site. That state's energy includes this, on which the methods can differ much. Its own record lists a doubt.", "r²SCAN+rVV10": 2.8, "HSE06-D3(BJ)": 3.08, "rev-vdW-DF2": 2.25, "ωB97M-V": 2.94}, {"member": "4", "note": "[surface] + 4 iPrOH → [vacancy] + Hf(OiPr)₄ + 4 HCl. It starts from a rebuilt surface, 0.76 eV below the prepared one in r²SCAN+rVV10, in which the Hf atom has already come out onto the surface, 3.2 Å from its site, and has 5 Cl and 1 O as neighbours. Some O and Cl have also changed sites. Around the vacancy, 1 of the surface's own O has changed site. That state's energy includes this, on which the methods can differ much. Its own record lists a doubt.", "r²SCAN+rVV10": 3.28, "HSE06-D3(BJ)": 3.57, "rev-vdW-DF2": 2.68, "RPBE": 1.34, "ωB97M-V": 3.4}]}]}